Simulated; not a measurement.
{"formula": "C6H8BKN4", "space_group": "Cmc2_1", "property": "phonon spectrum", "method": {"name": "harmonic phonons by finite displacements in r²SCAN+rVV10", "program": "The DFT code for the forces and phonopy 4.13 for the interpolation, with our own scripts for the force constants and sums", "known_error": "In our tests of r²SCAN on insulators without moments, the highest optical frequency at Γ, without any longitudinal shift, was typically 1.3% from the measured one (91 crystals) and the entropy at 298 K 1.2% (62), with nine in ten within about 6 and 4%, but one soft polar mode was 30% too low."}, "notes": ["The force constants are from frozen waves at 6 distinct wavevectors, on a superlattice that is at least 11 Å across.", "The LO–TO splitting is from Born charges and ε∞ found by perturbation theory with r²SCAN.", "The optical frequencies at Γ are without the shift of the longitudinal modes.", "The sums over the modes are given whether or not the crystal survives to each temperature, and leave out anharmonicity and thermal expansion.", "An instability between the calculated wavevectors could be missed, as could a weak one to a uniform strain.", "The Debye temperature is that of a Debye spectrum with the same mean frequency, and can lie far from the usual one, which rests on the sound waves.", "The dispersion's lines are in the reciprocal axes of the conventional cell, and run from Γ up to the wave that doubles the primitive cell. A point with * is interpolated, which is least sure for the lowest branches, and can make a real mode imaginary. At ζ = 0 the longitudinal modes have their shift for that direction. Only the lowest and the highest modes are listed, and … stands for the rest.", "Wavevectors q are in the reciprocal axes of the conventional cell.", "The remaining notes are on the crystal's structure and ground state.", "The gap in r²SCAN+rVV10 is typically 20 to 30% too narrow, by our tests."], "caution": "Some of these results are doubtful; see the notes after them.", "structure": {"cell": {"a": 16.844, "b": 5.745, "c": 8.62}, "sites": [["K", "4a", 0, 0.0418, -0.0046], ["B", "4a", 0, 0.4872, 0.2285], ["C", "8b", 0.1271, 0.434, 0.8969], ["C", "8b", 0.161, 0.1023, 0.7881], ["C", "8b", 0.1828, 0.2571, 0.9065], ["N", "8b", 0.0759, 0.3821, 0.7812], ["N", "8b", 0.0966, 0.1778, 0.7126], ["H", "4a", 0, 0.2953, 0.2868], ["H", "4a", 0, 0.4811, 0.0885], ["H", "8b", 0.12, 0.4101, 0.4655], ["H", "8b", 0.189, 0.059, 0.2539], ["H", "8b", 0.2322, 0.2453, 0.9856]], "relaxed_in": "r²SCAN+rVV10", "starting_structure": "a measured one from the Crystallography Open Database"}, "values": {"has_imaginary_modes": null, "highest_frequency_cm-1": 3244, "optical_frequencies_at_gamma_cm-1": [70, 71, 77, 79, 92, 93, 98, 99, 104, 106, 127, 128, 130, 134, 137, 140, 152, 152, 161, 172, 177, 206, 211, 262, 264, 332, 334, 375, 390, 638, 642, 645, 648, 660, 661, 662, 663, 689, 692, 740, 743, 786, 793, 795, 804, 874, 880, 883, 884, 889, 893, 897, 897, 908, 908, 931, 936, 937, 938, 970, 970, 975, 977, 1008, 1011, 1064, 1066, 1068, 1073, 1098, 1101, 1104, 1106, 1154, 1158, 1202, 1202, 1202, 1205, 1209, 1210, 1210, 1212, 1221, 1221, 1304, 1304, 1306, 1307, 1406, 1407, 1414, 1415, 1440, 1440, 1440, 1442, 1520, 1520, 1524, 1524, 2476, 2478, 2515, 2527, 3215, 3216, 3216, 3218, 3222, 3222, 3222, 3223, 3241, 3242, 3243, 3243], "highest_longitudinal_frequency_at_gamma_cm-1": 3244, "frequencies_at_zone_boundary_cm-1": {"q = (1, 0, 0)": [20, 39, 48, 52, 62, 66, 78, 89, 90, 95, 95, 111, 115, 118, 123, 129, 132, 143, 151, 155, 161, 163, 169, 176, 202, 208, 263, 265, 332, 336, 376, 390, 637, 642, 645, 649, 661, 661, 662, 666, 690, 692, 740, 743, 785, 796, 800, 802, 876, 876, 881, 884, 890, 893, 896, 900, 908, 910, 929, 934, 938, 941, 971, 972, 977, 979, 1006, 1008, 1058, 1066, 1076, 1077, 1099, 1102, 1104, 1105, 1155, 1170, 1202, 1203, 1203, 1205, 1209, 1210, 1210, 1213, 1220, 1221, 1302, 1304, 1308, 1310, 1406, 1407, 1417, 1418, 1438, 1439, 1442, 1442, 1516, 1521, 1524, 1528, 2476, 2478, 2515, 2526, 3215, 3216, 3216, 3218, 3222, 3222, 3222, 3223, 3241, 3242, 3243, 3243], "q = (0, 0, 1/2)": [34, 34, 49, 49, 68, 68, 75, 75, 103, 103, 104, 104, 113, 113, 128, 128, 140, 140, 143, 143, 155, 155, 184, 184, 208, 208, 263, 263, 333, 333, 383, 383, 642, 642, 645, 645, 662, 662, 662, 662, 691, 691, 742, 742, 794, 794, 799, 799, 879, 879, 881, 881, 892, 892, 903, 903, 903, 903, 934, 934, 937, 937, 970, 970, 976, 976, 1010, 1010, 1066, 1066, 1070, 1070, 1100, 1100, 1106, 1106, 1156, 1156, 1202, 1202, 1204, 1204, 1210, 1210, 1211, 1211, 1221, 1221, 1304, 1304, 1306, 1306, 1407, 1407, 1415, 1415, 1440, 1440, 1441, 1441, 1522, 1522, 1522, 1522, 2477, 2477, 2525, 2525, 3216, 3216, 3217, 3217, 3222, 3222, 3223, 3223, 3242, 3242, 3243, 3243], "q = (1, 0, 1/2)": [35, 35, 59, 59, 63, 63, 72, 72, 96, 96, 103, 103, 120, 120, 123, 123, 144, 144, 146, 146, 158, 158, 178, 178, 206, 206, 264, 264, 333, 333, 383, 383, 641, 641, 645, 645, 662, 662, 664, 664, 691, 691, 742, 742, 795, 795, 796, 796, 878, 878, 881, 881, 892, 892, 902, 902, 905, 905, 932, 932, 940, 940, 971, 971, 978, 978, 1007, 1007, 1061, 1061, 1076, 1076, 1102, 1102, 1103, 1103, 1161, 1161, 1202, 1202, 1204, 1204, 1209, 1209, 1211, 1211, 1220, 1220, 1303, 1303, 1308, 1308, 1406, 1406, 1417, 1417, 1438, 1438, 1442, 1442, 1518, 1518, 1526, 1526, 2476, 2476, 2522, 2522, 3215, 3215, 3217, 3217, 3222, 3222, 3223, 3223, 3242, 3242, 3243, 3243], "q = (1/2, 1/2, 0)": [37, 49, 66, 68, 70, 73, 79, 80, 87, 94, 95, 102, 118, 119, 121, 126, 130, 136, 144, 147, 148, 160, 172, 173, 197, 209, 261, 263, 333, 335, 378, 391, 641, 647, 648, 650, 662, 663, 663, 665, 689, 691, 740, 743, 793, 795, 802, 803, 866, 867, 869, 870, 886, 892, 907, 910, 914, 915, 933, 934, 936, 936, 970, 970, 976, 976, 1007, 1011, 1063, 1069, 1070, 1072, 1100, 1101, 1102, 1105, 1155, 1157, 1201, 1202, 1206, 1207, 1209, 1209, 1210, 1213, 1219, 1221, 1303, 1304, 1306, 1308, 1406, 1409, 1416, 1418, 1438, 1440, 1440, 1442, 1520, 1521, 1524, 1525, 2478, 2484, 2517, 2522, 3215, 3215, 3216, 3216, 3222, 3222, 3223, 3224, 3242, 3242, 3242, 3243], "q = (1/2, 1/2, 1/2)": [50, 50, 60, 60, 66, 66, 85, 85, 86, 86, 103, 103, 116, 116, 127, 127, 134, 134, 146, 146, 155, 155, 171, 171, 203, 203, 262, 262, 333, 333, 385, 385, 643, 643, 648, 648, 663, 663, 664, 664, 690, 690, 742, 742, 798, 798, 799, 799, 868, 868, 869, 869, 889, 889, 910, 910, 912, 912, 934, 934, 937, 937, 970, 970, 976, 976, 1009, 1009, 1066, 1066, 1071, 1071, 1101, 1101, 1103, 1103, 1156, 1156, 1202, 1202, 1206, 1206, 1209, 1209, 1211, 1211, 1220, 1220, 1303, 1303, 1307, 1307, 1407, 1407, 1417, 1417, 1439, 1439, 1441, 1441, 1521, 1521, 1524, 1524, 2480, 2480, 2520, 2520, 3216, 3216, 3216, 3216, 3223, 3223, 3223, 3223, 3242, 3242, 3242, 3242]}, "dispersion_cm-1": {"(ζ, 0, 0)": {"ζ = 0": [0, 0, 0, 71, 71, 77, 79, 92, 93, 98, 99, 105, 106, 127, 128, 130, 134, "…", 3223, 3241, 3242, 3243, 3243], "ζ = 1/2*": [14, 22, 32, 65, 66, 70, 82, 86, 90, 96, 100, 111, 113, 118, 123, "…", 3223, 3241, 3242, 3243, 3243], "ζ = 1": [20, 39, 48, 52, 62, 66, 78, 89, 90, 95, 95, 111, 115, 118, 123, "…", 3223, 3241, 3242, 3243, 3243]}, "(0, ζ, 0)": {"ζ = 0": [0, 0, 0, 70, 71, 77, 79, 92, 93, 98, 99, 105, 111, 127, 128, 130, 134, "…", 3223, 3241, 3242, 3243, 3243], "ζ = 1/2*": [34, 53, 66, 67, 69, 77, 78, 82, 88, 89, 99, 100, 118, 119, 120, "…", 3223, 3224, 3242, 3242, 3243, 3243], "ζ = 1": [20, 39, 48, 52, 62, 66, 78, 89, 90, 95, 95, 111, 115, 118, 123, "…", 3223, 3241, 3242, 3243, 3243]}, "(0, 0, ζ)": {"ζ = 0": [0, 0, 0, 70, 71, 77, 79, 92, 93, 98, 99, 106, 106, 127, 128, 130, 134, "…", 3223, 3241, 3242, 3243, 3244], "ζ = 1/4*": [16, 26, 36, 55, 70, 71, 79, 88, 100, 100, 101, 105, 108, 122, 127, "…", 3223, 3241, 3242, 3243, 3243], "ζ = 1/2": [34, 34, 49, 49, 69, 69, 75, 75, 103, 103, 104, 104, 113, 113, 128, 128, 140, 140, 143, 143, 155, 155, 184, 184, 208, 208, 263, 263, 333, 333, "…", 3217, 3217, 3222, 3222, 3223, 3223, 3242, 3242, 3243, 3243]}}, "density_of_states": {"bin_width_cm-1": 200, "percent_of_modes": [20, 6, 0, 12, 16, 10, 12, 10, 0, 0, 0, 0, 3, 0, 0, 0, 10]}, "mean_frequency_cm-1": 1078, "mean_frequency_by_element_cm-1": {"K": 124, "B": 762, "C": 838, "N": 746, "H": 1582}, "debye_temperature_of_the_mean_frequency_K": 2068, "widest_gap_cm-1": 948, "branch_groups": [{"branches": 24, "range_cm-1": [0, 187], "kinetic_energy_percent": {"C": 41, "K": 25, "N": 22}}, {"branches": 2, "range_cm-1": [196, 211], "kinetic_energy_percent": {"N": 55, "C": 34, "H": 10}}, {"branches": 2, "range_cm-1": [261, 265], "kinetic_energy_percent": {"N": 56, "C": 31, "H": 13}}, {"branches": 2, "range_cm-1": [332, 336], "kinetic_energy_percent": {"N": 49, "C": 42}}, {"branches": 2, "range_cm-1": [375, 391], "kinetic_energy_percent": {"H": 51, "B": 25, "N": 13}}, {"branches": 4, "range_cm-1": [637, 650], "kinetic_energy_percent": {"C": 53, "H": 20, "B": 16, "N": 10}}, {"branches": 4, "range_cm-1": [660, 666], "kinetic_energy_percent": {"B": 35, "C": 32, "H": 17, "N": 15}}, {"branches": 2, "range_cm-1": [689, 692], "kinetic_energy_percent": {"N": 72, "C": 22}}, {"branches": 2, "range_cm-1": [740, 743], "kinetic_energy_percent": {"N": 60, "B": 21, "C": 10}}, {"branches": 4, "range_cm-1": [785, 809], "kinetic_energy_percent": {"H": 85, "C": 13}}, {"branches": 10, "range_cm-1": [866, 915], "kinetic_energy_percent": {"H": 72, "C": 19}}, {"branches": 4, "range_cm-1": [929, 941], "kinetic_energy_percent": {"C": 74, "N": 15, "H": 11}}, {"branches": 4, "range_cm-1": [970, 979], "kinetic_energy_percent": {"H": 42, "N": 36, "C": 21}}, {"branches": 2, "range_cm-1": [1006, 1011], "kinetic_energy_percent": {"H": 81, "C": 13}}, {"branches": 4, "range_cm-1": [1058, 1077], "kinetic_energy_percent": {"H": 62, "N": 22, "C": 15}}, {"branches": 4, "range_cm-1": [1098, 1107], "kinetic_energy_percent": {"H": 50, "C": 36, "N": 13}}, {"branches": 2, "range_cm-1": [1154, 1170], "kinetic_energy_percent": {"H": 69, "B": 20}}, {"branches": 8, "range_cm-1": [1201, 1213], "kinetic_energy_percent": {"N": 42, "H": 41, "C": 14}}, {"branches": 2, "range_cm-1": [1219, 1223], "kinetic_energy_percent": {"H": 77}}, {"branches": 4, "range_cm-1": [1302, 1310], "kinetic_energy_percent": {"N": 47, "C": 34, "H": 17}}, {"branches": 4, "range_cm-1": [1405, 1418], "kinetic_energy_percent": {"C": 50, "N": 30, "H": 19}}, {"branches": 4, "range_cm-1": [1438, 1442], "kinetic_energy_percent": {"C": 66, "H": 21, "N": 13}}, {"branches": 4, "range_cm-1": [1516, 1528], "kinetic_energy_percent": {"C": 68, "H": 21, "N": 11}}, {"branches": 2, "range_cm-1": [2476, 2484], "kinetic_energy_percent": {"H": 95}}, {"branches": 2, "range_cm-1": [2515, 2527], "kinetic_energy_percent": {"H": 90}}, {"branches": 8, "range_cm-1": [3215, 3224], "kinetic_energy_percent": {"H": 91}}, {"branches": 4, "range_cm-1": [3241, 3244], "kinetic_energy_percent": {"H": 90}}], "zero_point_energy_meV_per_atom": 200.4, "vibrational_free_energy_meV_per_atom": {"50 K": 200, "100 K": 199, "200 K": 193, "298 K": 183, "600 K": 135, "1000 K": 33}, "vibrational_entropy_J_per_K_mol_atoms": {"50 K": 1.5, "100 K": 3.9, "200 K": 7.8, "298 K": 10.9, "600 K": 19.7, "1000 K": 28.8}, "isochoric_heat_capacity_J_per_K_mol_atoms": {"50 K": 2.5, "100 K": 4.5, "200 K": 6.8, "298 K": 9.3, "600 K": 15.8, "1000 K": 19.8}, "isochoric_specific_heat_at_298_K_J_per_g_K": 0.998, "mean_on_site_force_constant_N_per_m": {"K": 41, "B": 539, "C": 810, "N": 654, "H": 210}, "rms_displacement_along_one_axis_at_298_K_Å": null, "rms_displacement_along_one_axis_at_0_K_Å": null, "rms_displacement_by_axis_at_298_K_Å": null}, "ground_state": {"method": "r²SCAN+rVV10", "program": "dft", "energy_above_hull_meV_per_atom": 253, "magnetic_order": "none"}, "notes_on_the_results": {"notes": ["The mode of 20 cm⁻¹ at the zone-boundary point q = (1, 0, 0) is within the calculation's noise of zero, and so might be imaginary.", "The zone's boundary is listed only where a wave doubles the cell. The softest mode there has 33% of its kinetic energy on N, 31% on C and 23% on K, and moves the atoms mostly along c.", "A mode at Γ or on the zone's boundary is too soft, beside the calculation's noise, to be sure of its frequency or that it's real, so the displacements are unsettled and may be far off, and the sums at 50 to 200 K are less sure than the rest.", "The remaining notes are on the crystal's structure and ground state.", "Its volume ends 5% smaller than in the measured structure from which it began. The calculation leaves out thermal and zero-point expansion."]}, "run_times": {"this_property": ["r²SCAN+rVV10 single point, 281 runs: from 8 s (40 atoms, 48 k-points) to 45 s (80 atoms, 24 k-points) on 16 vCPUs, summing to 86 min.", "r²SCAN DFPT permittivity and Born charges with their ground state (40 atoms, 24 k-points, further k-points of its own for the field's response): 15 s on 16 vCPUs (AMD EPYC).", "phonopy, phonon spectrum and thermal properties from given force constants (40 atoms): 15 s on 4 vCPUs (AMD EPYC).", "phonopy, phonon density of states from given force constants (40 atoms): 6 s on 4 vCPUs (AMD EPYC).", "phonopy, phonon dispersion from given force constants (40 atoms): 3 s on 4 vCPUs (AMD EPYC).", "Together these used 23 vCPU-hours."]}}